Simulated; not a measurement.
{"step": "PtF5* → PtF4* + F*", "face": "PtSi(011)", "about": "Part of a network of reactions for the thermal atomic layer deposition of PtSi on itself. The slab was cut from the crystal at rev-vdW-DF2's lattice (a = 5.657, b = 3.626, c = 5.967 Å), and is 8.2 Å thick, with its lowest 50% of atoms held and Si outermost. In rev-vdW-DF2 it had the lowest surface energy of 37 endings of 9 low-index faces that aren't polar, each in its smallest cell, at chemical potentials midway between those of the film's equilibria with its two neighbouring solids. In rev-vdW-DF2's tests of this slab with Cl, CO and an adatom, a finer k-mesh than the energies' moved an energy of adsorption by up to 0.02 eV (1.4%), and more held layers by 0.11 eV (9.7%), where the percentages are of those energies' mean size.", "method": "Plane-wave PAW DFT in our DFT code. rev-vdW-DF2 made the structures and vibrations, from starts that learned potentials proposed, and r²SCAN+rVV10, optB88-vdW and RPBE are single points on those structures. optB88-vdW is close kin to rev-vdW-DF2, so their agreement shows little, and RPBE has no dispersion, so it binds large fragments too weakly. A star marks what is adsorbed. Each fragment is alone in its cell on a clean face, where a film that grows is crowded and rough. Energies are electronic, with no zero-point energy unless they say so. The slab is Pt48Si48, with its lowest 48 atoms held, in a cell of 1.58 nm² by 25 Å, with a dipole correction. Its k-mesh is 2×2 shifted for structures and 2×2 shifted for energies, which are extrapolated from a Gaussian smearing of 0.2 eV. Each energy had a search for lower electronic states. rev-vdW-DF2's also tested for a magnet, and the other methods have spin only where it found one. Wavenumbers are with the slab held still, so by the reduced mass the stretch of a bond to one of its atoms is too low, by up to about half where that atom is much the lighter. Reactants and products are each at their lowest found, and apart, from runs that aren't among those timed here. Atoms count as bonded within 1.22 times the sum of their covalent radii plus 0.1 Å, and hollows of different stacking aren't told apart.", "search": "The learned potential PET-MAD began 18 scans and 40 guesses with the bonds half made, and refined the lowest, which it also tried at 24 other places. Another learned potential climbed from 32 copies of the lowest tops. A second search began from a low pose of PtF5* that DFT had relaxed. DFT tried 3 of the lowest paths, and a lower one may exist. Moves between sites and conformers are taken to be faster than the step. One calculator jumped between all these structures, which is the likely cause of any warning on its trajectory's energy.", "known_errors": ["Against 15 barriers of small molecules on Ru, Rh, Ir and NiAl, derived from measurements (three are those of functionals that match molecular beams, one of them RPBE), the mean absolute error was 0.41 eV (46% of the mean size) in rev-vdW-DF2, 0.50 (55%) in r²SCAN+rVV10, 0.35 (39%) in optB88-vdW and 0.16 (18%) in RPBE. On average rev-vdW-DF2 put the 7 from the gas 0.56 eV (77%) too low, the 5 splittings on the surface 0.29 eV (31%) too low and the 3 recombinations 0.28 eV (22%) too high. In rev-vdW-DF2, 29 differences between them of over 0.2 eV (0.87 on average) were 58% off, and 86% had the right sign. So rev-vdW-DF2 missed our pass mark (0.2 eV and 25%, with differences under 50% off and 85% right in sign). RPBE met it. Trends between faces are barely tested. No measured case had a halogen, a precursor or a large ligand, or was on Mo or a silicide.", "In all 26 whole reactions that were checked against tabulated enthalpies (of metal halides, carbonyls and RuO₄), all four methods put the way from the gaseous precursor to the film too far uphill, by a mean 1.6 to 1.9 eV a molecule (47% to 57% of the mean size). Their spread doesn't show this error, and how it's shared among the steps is unknown.", "A random 162 steps were searched again on PET-MAD alone, about three times as hard and from another seed. In rev-vdW-DF2 its top was over 0.1 eV lower (about 14% of a typical barrier) in 24, and that much higher in 11. Only 10 of the lower ones were converged saddles that lead to the products, and those were at most 0.5 eV lower.", "As a test of the program alone, VASP made r²SCAN+rVV10 single points on the same structures for 1099 steps of smaller fragments without spin. Its barriers differed from our DFT code's by a mean 0.004 eV (0.6% of their mean size), and by at most 0.03."], "outcome": "On the lowest proposed path DFT couldn't converge this step's saddle, so the barrier is only an estimate, which may be too high or too low. The top is no stationary point: DFT relaxed it with its reacting coordinates held where PET-MAD's path was highest, and with springs on any other bond within the adsorbate that was about to part. ", "reaction_energy_eV": {"rev-vdW-DF2": -3.0, "r²SCAN+rVV10": -3.24, "optB88-vdW": -3.01, "RPBE": -3.06, "range": "0.24 eV, 8% of their mean size (0.24 eV without RPBE)", "signs": "agree"}, "in_rev-vdW-DF2": {"apart": {"PtF5*": "Pt to 1 Pt; F to 1 Si (×2)", "PtF4*": "Pt to 1 Pt; F to 1 Si (×2)", "F*": "F to 1 Si"}, "at_the_top": {"bonds_to_the_slab_Å": {"Pt1–Pt(s)": [2.7], "F2–Si(s)": [1.69], "F3–Si(s)": [1.67]}, "own_bonds_Å": {"Pt1–F2": 2.24, "Pt1–F3": 2.27, "Pt1–F4": 1.99, "Pt1–F5": 1.93, "Pt1–F6": 2.01}, "bader_charge_e": -1.97, "bader_charges_e": {"Pt1": 1.3, "F2": -0.79, "F3": -0.8, "F4": -0.57, "F5": -0.53, "F6": -0.57}, "work_function_eV": {"clean": 5.07, "with_it": 6.2}, "d_band_centre_of_the_bonded_atoms_when_clean_eV": -3.52, "largest_move_of_a_slab_atom_Å": 0.12, "wavenumbers_cm-1": "148i 34i 45 67 93 118 119 144 155 176 202 238 243 418 471 503 523 531"}}, "notes": ["Another path has a saddle in rev-vdW-DF2, at +1.97 eV from this top.", "Past the top further bonds part, to give PtF* + 4 F*, so the path doesn't end at the equation's products, and any backward rate follows only from detailed balance."], "run_times": ["a search for a fragment's poses with the learned potential PET-MAD (102 atoms): 1,111 s on 16 vCPUs (AMD EPYC).", "a search for a step's saddles with the learned potential PET-MAD, 2 runs (102 atoms): 897 to 2,902 s each on 16 vCPUs (AMD EPYC).", "rev-vdW-DF2 search for a saddle and its ends in our DFT code, with the learned potential PET-MAD choosing the steps, 3 runs (102 atoms): 539 to 3,591 s each on 16 vCPUs (AMD EPYC, Intel Xeon).", "rev-vdW-DF2 relaxation of a slab in our DFT code (96 atoms): 43 s on 16 vCPUs (AMD EPYC).", "rev-vdW-DF2 single point on a slab in our DFT code, with a search for lower electronic states, 3 runs (96 to 102 atoms): 25 to 535 s each on 16 vCPUs (AMD EPYC, Intel Xeon).", "r²SCAN+rVV10 single point on a slab in our DFT code, with a search for lower electronic states, 2 runs (96 to 102 atoms): 137 to 299 s each on 16 vCPUs (AMD EPYC, Intel Xeon).", "optB88-vdW single point on a slab in our DFT code, with a search for lower electronic states, 2 runs (96 to 102 atoms): 42 to 142 s each on 16 vCPUs (AMD EPYC, Intel Xeon).", "RPBE single point on a slab in our DFT code, with a search for lower electronic states, 2 runs (96 to 102 atoms): 25 to 40 s each on 16 vCPUs (AMD EPYC, Intel Xeon).", "searches for saddles and their ends with a learned potential, and not DFT (102 atoms): 29 s on one shared H100.", "rev-vdW-DF2 force constants of an adsorbate by finite differences in our DFT code (102 atoms): 1,762 s on 16 vCPUs (Intel Xeon)."]}